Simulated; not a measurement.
{"formula": "IrF4", "space_group": "Fdd2", "property": "shifts of the vibrations at Γ with pressure", "method": {"name": "harmonic modes at Γ, from force constants by displacements in r²SCAN, in cells with 1% less and more volume, with the shape and atoms relaxed, in the same magnetic order", "program": "The DFT code, with our own scripts for the modes and their slopes", "known_error": "We haven't tested a magnet's slopes against measurement, but in 14 insulators without moments, half of 62 measured slopes, all under 10 cm⁻¹ per GPa, were met within 0.4."}, "notes": ["A Grüneisen parameter is −d ln ν/d ln V, and a slope is that times the frequency over the bulk modulus, both at zero pressure and 0 K.", "In our tests, two codes' Grüneisen parameters differed by up to 0.15 for lines above 170 cm⁻¹, and mostly by up to 0.4 for those from 90 to 150, and none under 90 was compared. For a line near 90 cm⁻¹ that pressure softens fast, they were −5.9 and −4.4.", "Polar modes are taken at their transverse frequencies.", "The values leave out spin–orbit coupling.", "The remaining notes are on the crystal's structure and ground state.", "The ground state's two gaps alone don't show whether spin–orbit coupling has inverted the bands.", "With spin–orbit coupling a gap in r²SCAN is usually too narrow, unless the bands are inverted, so it needn't be nearer the real one than the gap without.", "The magnetic orders were compared without spin–orbit coupling, which is strong on Ir, and can change which is lowest.", "r²SCAN can choose the wrong magnetic order, or give one to a crystal that really has none."], "caution": "The crystal's structure or ground state is in some doubt; see the notes after the results.", "structure": {"cell": {"a": 9.235, "b": 9.684, "c": 5.727}, "sites": [["Ir", "8a", 0, 0, 0], ["F", "16b", 0.1246, 0.1688, 0.9963], ["F", "16b", 0.1232, 0.4196, 0.7175]], "relaxed_in": "r²SCAN", "starting_structure": "a calculated one from the Materials Project"}, "values": {"highest_mode_slope_cm-1_per_GPa": -0.7, "highest_mode_gruneisen_parameter": -0.04, "least_gruneisen_parameter_of_modes_from_50_cm-1": -0.05, "modes": [{"frequency_cm-1": 114, "symmetry": "B2", "allowed_in": "Raman and infrared", "gruneisen_parameter": 0.8, "slope_cm-1_per_GPa": 2.6, "kinetic_energy_and_motion": "F 66%, Ir 34%"}, {"frequency_cm-1": 119, "symmetry": "A1", "allowed_in": "Raman and infrared", "gruneisen_parameter": 2.5, "slope_cm-1_per_GPa": 8.9, "kinetic_energy_and_motion": "F 99%"}, {"frequency_cm-1": 127, "symmetry": "B1", "allowed_in": "Raman and infrared", "gruneisen_parameter": 0.8, "slope_cm-1_per_GPa": 2.9, "kinetic_energy_and_motion": "F 58%, Ir 42%"}, {"frequency_cm-1": 136, "symmetry": "B1", "allowed_in": "Raman and infrared", "gruneisen_parameter": 1.1, "slope_cm-1_per_GPa": 4.2, "kinetic_energy_and_motion": "F 91%"}, {"frequency_cm-1": 139, "symmetry": "A2", "allowed_in": "Raman", "gruneisen_parameter": 0.1, "slope_cm-1_per_GPa": 0.4, "kinetic_energy_and_motion": "Ir 82%, F 18%"}, {"frequency_cm-1": 160, "symmetry": "B2", "allowed_in": "Raman and infrared", "gruneisen_parameter": 0.4, "slope_cm-1_per_GPa": 2.1, "kinetic_energy_and_motion": "F 86%"}, {"frequency_cm-1": 188, "symmetry": "A1", "allowed_in": "Raman and infrared", "gruneisen_parameter": 0.11, "slope_cm-1_per_GPa": 0.6, "kinetic_energy_and_motion": "F 93%"}, {"frequency_cm-1": 193, "symmetry": "A2", "allowed_in": "Raman", "gruneisen_parameter": 0.43, "slope_cm-1_per_GPa": 2.4, "kinetic_energy_and_motion": "F 100%"}, {"frequency_cm-1": 201, "symmetry": "B2", "allowed_in": "Raman and infrared", "gruneisen_parameter": 0.59, "slope_cm-1_per_GPa": 3.5, "kinetic_energy_and_motion": "F 65%, Ir 35%"}, {"frequency_cm-1": 213, "symmetry": "A1", "allowed_in": "Raman and infrared", "gruneisen_parameter": 0.16, "slope_cm-1_per_GPa": 1.0, "kinetic_energy_and_motion": "F 100%"}, {"frequency_cm-1": 230, "symmetry": "A2", "allowed_in": "Raman", "gruneisen_parameter": 1.03, "slope_cm-1_per_GPa": 7.0, "kinetic_energy_and_motion": "F 99%"}, {"frequency_cm-1": 248, "symmetry": "B1", "allowed_in": "Raman and infrared", "gruneisen_parameter": 0.68, "slope_cm-1_per_GPa": 5.0, "kinetic_energy_and_motion": "F 89%"}, {"frequency_cm-1": 252, "symmetry": "B2", "allowed_in": "Raman and infrared", "gruneisen_parameter": 0.35, "slope_cm-1_per_GPa": 2.6, "kinetic_energy_and_motion": "F 89%"}, {"frequency_cm-1": 264, "symmetry": "A2", "allowed_in": "Raman", "gruneisen_parameter": 0.64, "slope_cm-1_per_GPa": 5.0, "kinetic_energy_and_motion": "F 94%"}, {"frequency_cm-1": 280, "symmetry": "B1", "allowed_in": "Raman and infrared", "gruneisen_parameter": 0.41, "slope_cm-1_per_GPa": 3.4, "kinetic_energy_and_motion": "F 61%, Ir 39%"}, {"frequency_cm-1": 371, "symmetry": "B1", "allowed_in": "Raman and infrared", "gruneisen_parameter": 0.74, "slope_cm-1_per_GPa": 8.1, "kinetic_energy_and_motion": "F 93%"}, {"frequency_cm-1": 392, "symmetry": "B2", "allowed_in": "Raman and infrared", "gruneisen_parameter": 0.85, "slope_cm-1_per_GPa": 9.8, "kinetic_energy_and_motion": "F 89%"}, {"frequency_cm-1": 395, "symmetry": "A2", "allowed_in": "Raman", "gruneisen_parameter": 0.57, "slope_cm-1_per_GPa": 6.6, "kinetic_energy_and_motion": "F 98%"}, {"frequency_cm-1": 406, "symmetry": "A1", "allowed_in": "Raman and infrared", "gruneisen_parameter": 0.39, "slope_cm-1_per_GPa": 4.6, "kinetic_energy_and_motion": "F 90%"}, {"frequency_cm-1": 512, "symmetry": "B1", "allowed_in": "Raman and infrared", "gruneisen_parameter": 0.71, "slope_cm-1_per_GPa": 10.7, "kinetic_energy_and_motion": "F 91%; stretches Ir–F"}, {"frequency_cm-1": 517, "symmetry": "B2", "allowed_in": "Raman and infrared", "gruneisen_parameter": 0.69, "slope_cm-1_per_GPa": 10.5, "kinetic_energy_and_motion": "F 87%; stretches Ir–F"}, {"frequency_cm-1": 554, "symmetry": "A2", "allowed_in": "Raman", "gruneisen_parameter": 0.42, "slope_cm-1_per_GPa": 6.9, "kinetic_energy_and_motion": "F 97%; stretches Ir–F"}, {"frequency_cm-1": 564, "symmetry": "A1", "allowed_in": "Raman and infrared", "gruneisen_parameter": 0.56, "slope_cm-1_per_GPa": 9.2, "kinetic_energy_and_motion": "F 97%; stretches Ir–F"}, {"frequency_cm-1": 652, "symmetry": "A2", "allowed_in": "Raman", "gruneisen_parameter": -0.05, "slope_cm-1_per_GPa": -1.0, "kinetic_energy_and_motion": "F 93%; stretches Ir–F"}, {"frequency_cm-1": 666, "symmetry": "B2", "allowed_in": "Raman and infrared", "gruneisen_parameter": -0.03, "slope_cm-1_per_GPa": -0.6, "kinetic_energy_and_motion": "F 89%; stretches Ir–F"}, {"frequency_cm-1": 670, "symmetry": "B1", "allowed_in": "Raman and infrared", "gruneisen_parameter": -0.02, "slope_cm-1_per_GPa": -0.3, "kinetic_energy_and_motion": "F 90%; stretches Ir–F"}, {"frequency_cm-1": 683, "symmetry": "A1", "allowed_in": "Raman and infrared", "gruneisen_parameter": -0.04, "slope_cm-1_per_GPa": -0.7, "kinetic_energy_and_motion": "F 92%; stretches Ir–F"}], "bulk_modulus_GPa": 34, "percent_change_of_axes_for_1_percent_of_volume": {"a": 0.13, "b": -0.02, "c": 0.89}}, "ground_state": {"method": "r²SCAN", "program": "dft", "energy_above_hull_meV_per_atom": 0, "magnetic_order": "ferromagnetic"}, "notes_on_the_results": {"notes": ["A separate calculation of its harmonic spectrum, by frozen waves, found no imaginary mode at its own wavevectors.", "The remaining notes are on the crystal's structure and ground state.", "Without a U, the gap in r²SCAN of a compound with moments on an open d shell can be several times too narrow."]}, "run_times": {"this_property": ["r²SCAN relaxation in a fixed cell, 6 runs (10 atoms, 7×7×7 k-mesh, spin-polarised): from 15 s (1 step) to 40 s (5 steps) on 16 vCPUs, summing to 2.4 min.", "r²SCAN finite-difference Γ-point phonons with their ground state, 3 runs (10 atoms, 7×7×7 k-mesh, spin-polarised): 3.9 to 4.0 min each on 16 vCPUs (AMD EPYC), summing to 12 min.", "Together these used 3.8 vCPU-hours."]}}